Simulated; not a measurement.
{"formula": "CaGeS2", "space_group": "P2_1/m", "property": "spin–orbit splittings at the band edges", "method": {"name": "r²SCAN with spin–orbit coupling", "program": "dft", "known_error": "In our tests on 11 semiconductors with no atom heavier than tellurium, r²SCAN's split-off energies were typically 5% under the measured ones (in Carrier and Wei, arXiv:cond-mat/0403409), while its gaps are usually too narrow, and its spin splittings have had only one test against measurement (Sakano et al., arXiv:1205.3005)."}, "notes": ["The bands, and so the gap, were made self-consistent with spin–orbit coupling, with no atom moved.", "The crystal has an inversion, which with time reversal keeps every level twofold, so no band's spins are split.", "Coordinates of k are in the reciprocal axes of the conventional cell.", "The remaining notes are on the crystal's structure and ground state.", "The gap in r²SCAN+rVV10 is typically 20 to 30% too narrow, by our tests."], "caution": "The crystal's structure or ground state is in some doubt; see the notes after the results.", "values": {"r²SCAN_gap_without_the_coupling_eV": 1.2, "r²SCAN_gap_with_the_coupling_eV": 1.19, "valence_top_at": "near k = (0.45, 0, −0.38)", "conduction_bottom_at": "near k = (0.49, 0.07, −0.01)", "valence_spin_splitting_meV": 0, "valence_spin_splitting_coefficient_α_eV_Å": 0, "conduction_spin_splitting_meV": 0, "conduction_spin_splitting_coefficient_α_eV_Å": 0}, "structure": {"cell": {"a": 4.049, "b": 3.877, "c": 11.181, "beta": 89.63}, "sites": [["Ca", "2e", 0.2482, 0.25, 0.372], ["Ge", "2e", 0.2186, 0.25, 0.8754], ["S", "2e", 0.1681, 0.25, 0.1236], ["S", "2e", 0.2499, 0.25, 0.6283]], "relaxed_in": "r²SCAN+rVV10", "starting_structure": "a calculated one from the Open Quantum Materials Database"}, "ground_state": {"method": "r²SCAN+rVV10", "program": "dft", "energy_above_hull_meV_per_atom": 97, "magnetic_order": "none"}, "notes_on_the_results": {"notes": ["Without the coupling, neither edge is a threefold level that lies clear of the other bands, so no split-off energy is given.", "The remaining notes are on the crystal's structure and ground state.", "The crystal's relaxation moved far from the starting structure.", "The crystal's strongest bonds, judged by their lengths, formed layers before its relaxation, and now form a three-dimensional network."]}, "run_times": {"this_property": ["r²SCAN single point, 2 runs (8 atoms): 5 s (50 k-points) and 16 s (240 k-points) on 4 vCPUs.", "r²SCAN single point with band energies, 6 runs (8 atoms, 50 k-points): from 7 s (bands at 15 k-points) to 15 s (bands at 83 k-points) on 4 vCPUs, summing to 66 s.", "r²SCAN+SOC single point with band energies (8 atoms, 50 k-points, with a search for the band edges over many further k-points): 11 s on 16 vCPUs (AMD EPYC).", "Together these used 8.7 vCPU-minutes."]}}